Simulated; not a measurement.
{"formula": "Y2NCl3", "space_group": "C2/m", "property": "spin–orbit splittings at the band edges", "method": {"name": "r²SCAN with spin–orbit coupling", "program": "dft", "known_error": "In our tests on 11 semiconductors with no atom heavier than tellurium, r²SCAN's split-off energies were typically 5% under the measured ones (in Carrier and Wei, arXiv:cond-mat/0403409), while its gaps are usually too narrow, and its spin splittings have had only one test against measurement (Sakano et al., arXiv:1205.3005)."}, "notes": ["The bands, and so the gap, were made self-consistent with spin–orbit coupling, with no atom moved.", "The crystal has an inversion, which with time reversal keeps every level twofold, so no band's spins are split.", "Coordinates of k are in the reciprocal axes of the conventional cell.", "The remaining notes are on the crystal's structure and ground state.", "The gap of a halide in r²SCAN is typically 25 to 35% too narrow, by our tests."], "caution": "The crystal's structure or ground state is in some doubt; see the notes after the results.", "values": {"r²SCAN_gap_without_the_coupling_eV": 2.37, "r²SCAN_gap_with_the_coupling_eV": 2.37, "valence_top_at": "zone-boundary point k = (0.5, 0.5, 0)", "conduction_bottom_at": "zone-boundary point k = (1, 0, 0)", "valence_spin_splitting_meV": 0, "valence_spin_splitting_coefficient_α_eV_Å": 0, "conduction_spin_splitting_meV": 0, "conduction_spin_splitting_coefficient_α_eV_Å": 0}, "structure": {"cell": {"a": 15.833, "b": 3.828, "c": 10.555, "beta": 120.33}, "sites": [["Y", "4i", 0.0872, 0, 0.454], ["Y", "4i", 0.3634, 0, 0.2075], ["N", "4i", 0.0761, 0, 0.6567], ["Cl", "4i", 0.1637, 0, 0.0131], ["Cl", "4i", 0.2743, 0, 0.3852], ["Cl", "4i", 0.4497, 0, 0.7532]], "relaxed_in": "r²SCAN", "starting_structure": "a measured one from the Crystallography Open Database"}, "ground_state": {"method": "r²SCAN", "program": "dft", "energy_above_hull_meV_per_atom": 0, "magnetic_order": "none"}, "notes_on_the_results": {"notes": ["Without the coupling, neither edge is a threefold level that lies clear of the other bands, so no split-off energy is given.", "The remaining notes are on the crystal's structure and ground state.", "Its volume ends 5% larger than in the measured structure from which it began, which is beyond the usual error."]}, "run_times": {"this_property": ["r²SCAN+SOC single point with band energies (12 atoms, 36 k-points, with a search for the band edges over many further k-points): 9 s on 16 vCPUs (AMD EPYC)."]}}